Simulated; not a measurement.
{"formula": "Ag2BiSbS4", "space_group": "Imma", "property": "point defect", "of": {"defect": "S vacancy", "site": ["S", "8h", 0, 0.002, 0.7528]}, "method": {"name": "HSE06 supercell at one k-point, with the atoms held where r²SCAN left them after a search in PBEsol, and corrected for its size", "program": "VASP 6.6.1, with our DFT code for the band gap and the permittivities, and pydefect 0.10.1 for the correction", "known_error": "Seven anion vacancies' levels were 0.5 eV from measured ones on average."}, "notes": ["Only the nearest neighbours are listed, so longer bonds may be left out.", "The remaining notes are on the crystal's structure and ground state.", "r²SCAN puts Cu's and Ag's filled d levels too high, so such a compound's gap is typically 0.6 to 1.1 eV too narrow, and can close.", "With spin–orbit coupling a gap in r²SCAN is usually too narrow, so it needn't be nearer the real one than the gap without."], "caution": "Some of these results are doubtful; see the notes after them.", "structure": {"cell": {"a": 7.874, "b": 7.937, "c": 11.179}, "sites": [["Ag", "4a", 0, 0, 0], ["Ag", "4c", 0.25, 0.25, 0.25], ["Bi", "4b", 0, 0, 0.5], ["Sb", "4d", 0.25, 0.25, 0.75], ["S", "8h", 0, 0.002, 0.7528], ["S", "8i", 0.2445, 0.25, 0.999]], "relaxed_in": "r²SCAN", "starting_structure": "a calculated one from the Alexandria database"}, "values": {"host_band_gap_eV": 1.01, "stable_charges": [2, 0], "further_charges_may_be_stable": true, "transition_levels": [{"charges": "+2/0", "above_valence_band_eV": 0.48, "below_conduction_band_eV": 0.53}]}, "ground_state": {"method": "r²SCAN", "program": "our DFT code", "energy_above_hull_meV_per_atom": 46, "magnetic_order": "none"}, "notes_on_the_results": {"notes": ["By its imaginary polar vibration the perfect crystal would distort at 0 K, and these numbers are for the undistorted form.", "Charges from +2 to 0 were calculated, in a supercell of 64 atoms whose images lie 11.2 Å apart. There, at one mean-value k-point, away from Γ, VASP relaxed nine defect structures with PBEsol, and then, with r²SCAN, the best at each charge that the defect held. A relaxation stops, often at its first step in the second functional, once it is predicted to gain under 4 meV more in the first or 8 meV in the second, and that gain is counted. One that runs out of steps may have up to 50 meV left. The size correction (after Kumagai and Oba) uses a static permittivity taken as 85 to over 200 by axis. In our DFT code's perturbation theory with r²SCAN a polar vibration is imaginary, at 45i cm⁻¹, so the crystal has no static permittivity of its own, and that vibration is taken as real and very soft. Of two sites it is on the one that is lowest at a charge of +2, by 0.21 eV in PBEsol. Its other charges were started only there, and on another site its levels may differ.", "VASP then ran HSE06 on three of the defect's structures and on the perfect cell, with the atoms held. Those are the states that were stable in r²SCAN or might become so, and the hybrid hasn't tested any other charge. The valence-band top is the perfect cell's highest level, moved by r²SCAN's step from its k-point to the true top, and the gap of 1.0 eV is HSE06's by our DFT code. These values leave out spin–orbit coupling, which narrows the ground state's gap by 0.21 eV.", "As the Fermi level rises through the gap, the defect's charge goes from +2 to 0. (+2/0) lies 0.48 eV above the valence-band top and 0.53 eV below the conduction-band bottom. It takes more than one electron at once (negative U), and there the charge +1 lies 0.40 eV higher. No negative state was found to be stable in the gap.", "Counting from the valence-band top, the study from r²SCAN's energies, in the same gap, has (+2/0) at 0.41 eV.", "At a charge of +2, its 3 nearest Ag (at first 2.76 to 2.81 Å away) move about 0.05 Å outwards, its 2 nearest Sb (at first 2.78 Å away) move about 0.05 Å inwards, and its nearest Bi (at first 2.83 Å away) moves about 0.05 Å inwards. At a charge of 0, one Ag atom nearby moves 1.2 Å towards the site, and then has 2 S at 2.67 Å, 2 Ag at 2.71 to 3.04 Å, 1 Bi at 3.07 Å and 1 Sb at 3.18 Å, while one other Ag atom moves 1.2 Å towards the site.", "No run was made at a negative charge, since the search stops where PBEsol shows no level of the defect's own for more electrons, so such a state isn't ruled out."]}, "run_times": {"this_property": ["Our DFT code, r²SCAN single point (16 atoms, 3×3×3 k-mesh): 14 s on 4 vCPUs (Intel Xeon).", "Our DFT code, HSE06 single point with band energies (16 atoms, 48 k-points, bands at 8 k-points): 2.1 min on 16 vCPUs (AMD EPYC).", "Our DFT code, HSE06 single point (16 atoms, 48 k-points): 65 s on 16 vCPUs (AMD EPYC).", "Our DFT code, r²SCAN single point with band energies (16 atoms, 4×4×4 k-mesh, bands at 4 k-points): 18 s on 4 vCPUs (Intel Xeon).", "Our DFT code, r²SCAN DFPT Γ-point phonons, permittivity and Born charges with their ground state (16 atoms, 48 k-points, 5×5×5 k-mesh for the density and further k-points of its own for the field's response): 3.7 min on 16 vCPUs (Intel Xeon).", "pydefect, finite-size charge corrections, 10 runs: 2 to 3 s each on 4 vCPUs, summing to 23 s.", "Its runs, timed or not, include those on the perfect crystal, and the semilocal search for the defect's structures."]}}